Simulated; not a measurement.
{"formula": "La2MgTiO6", "space_group": "P2_1/c", "property": "the electronic and static permittivities, Born charges and optical vibrations at Γ", "method": {"name": "the dielectric response, starting from the crystal as relaxed in revPBE+D3", "program": "our DFT code", "run_in": "revPBE+D3", "as_run": ["Our DFT code calculated the response to a field and the vibrations at Γ by perturbation theory in revPBE+D3, for the relaxed crystal."], "by_quantity": ["birefringence: revPBE+D3, of the electrons alone, at long wavelengths; in size", "refractive index: revPBE+D3, of the electrons alone, at long wavelengths"], "in_general": "Perturbation theory gives the electronic permittivity and, except in most magnets, the Born charges. Where it can't take the ground state's functional, another stands in. Harmonic vibrations give the ions' part. Against measurements, r²SCAN's electronic permittivity was typically 5% off (HSE06's 2%), at worst 31% high or 66% low, and the top frequency 3%. Across 120 crystals, r²SCAN's static permittivity was typically 4% off below 20, and 21% above. Our DFT code gives the electrons' response and force constants. A repeat uses VASP. Our own scripts take slopes where runs give only forces or Berry phases, impose symmetry and sum rules, find the modes, and apply Gonze and Lee's formulas."}, "notes": ["Our DFT code calculated the response to a field and the vibrations at Γ by perturbation theory in revPBE+D3, for the relaxed crystal."], "values": {"electronic_permittivity": 5.19, "static_permittivity": 32.4, "refractive_index": 2.277, "birefringence": 0.034, "lowest_optical_vibration_at_Γ_in_cm⁻¹": 87, "highest_vibration_at_Γ_without_the_longitudinal_shift_in_cm⁻¹": 698, "highest_vibration_at_Γ_with_the_longitudinal_shift_in_cm⁻¹": 698}, "structure": {"cell": {"a": 5.547, "b": 5.592, "c": 9.61, "beta": 125.17}, "sites": [["La", "4e", 0.2567, 0.0357, 0.7494], ["Mg", "2a", 0, 0, 0], ["Ti", "2d", 0.5, 0, 0.5], ["O", "4e", 0.1759, 0.0188, 0.2567], ["O", "4e", 0.2613, 0.7056, 0.0419], ["O", "4e", 0.3388, 0.2178, 0.0437]], "relaxed_in": "revPBE+D3", "starting_structure": "a measured one from the Crystallography Open Database"}, "notes_on_the_results": {"notes": ["Electronic permittivity ε∞, with the ions held: 5.15 along b, and from 5.13 to 5.28 in the plane of a and c, with a mean of 5.19. Well below the gap and above the vibrations, the mean gives a refractive index of 2.277, and the birefringence is 0.034.", "Born charges in e, as means over directions: La +4.31, Mg +2.45, Ti +5.12, O1 −2.71 (principal values −3.47, −2.62 and −2.04), O2 −2.68 (principal values −3.36, −2.38 and −2.30), O3 −2.71 (principal values −3.57, −2.39 and −2.16).", "Static permittivity, with the ions free and the cell held: 33.4 along b, and from 30.8 to 32.9 in the plane of a and c, with a mean of 32.4. Of the 27.2 that the ions add to the mean, 6.09 comes from the vibration at 162 cm⁻¹ (kinetic energy 49% O, 35% La and 12% Ti), 5.49 from that at 158 cm⁻¹ (58% O and 29% La) and 5.15 from that at 170 cm⁻¹ (51% O, 31% La and 12% Ti). The lowest vibration that adds 0.1 or more is at 97 cm⁻¹ (88% La), and adds 0.32. The polar vibrations' mean frequency, weighted by what each adds and taken over inverse squares, is 188 cm⁻¹.", "Optical vibrations at Γ, without the longitudinal shift, run from 87 to 698 cm⁻¹, and number 57. The lowest one's kinetic energy is 93% La, and the highest one's 100% O. With the field that a long polar wave brings, the polar vibrations reach 669 cm⁻¹ at most, so the highest frequency is still the 698 of one that isn't polar."]}, "run_times": {"this_calculation": ["Our DFT code, revPBE+D3 DFPT Γ-point phonons, permittivity and Born charges with their ground state (20 atoms, 36 k-points, 144-point k-mesh for the field's response in a reduced basis): 2.4 min on 16 vCPUs (AMD EPYC)."]}}